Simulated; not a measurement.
{"formula": "C9H11AlO2S", "space_group": "P-1", "property": "effective masses", "method": {"name": "r²SCAN+rVV10 without spin–orbit coupling or phonons, as the bare bands' conductivity masses, averaged over each edge's carriers at 300 K", "program": "The DFT code and BoltzTraP2 26.3.1"}, "notes": ["A carrier's mass is the harmonic mean over directions.", "The distance to the next band is the least at one k-point, among the states within 0.1 eV of the edge.", "A density-of-states mass gives the effective density of states at 300 K, and can lie under the conductivity mass where a band isn't parabolic.", "The remaining notes are on the crystal's structure and ground state.", "In a crystal of molecules, the gap in r²SCAN+rVV10 was typically 35 to 45% narrower than by G₀W₀ in our tests."], "values": {"electron_mass_mₑ": 4.1, "electron_masses_by_direction_mₑ": {"at 17° from [110]": 2.5, "at 22° from a": 5.1, "at 19° from the normal to the ab plane": 7.3}, "electron_density_of_states_mass_mₑ": 4.0, "effective_density_of_conduction_states_at_300_K_per_cm3": 2e+20, "conduction_bottom_at": "Γ", "distance_to_the_next_conduction_band_eV": 0.13, "hole_mass_mₑ": 8.9, "hole_masses_by_direction_mₑ": {"at 23° from a": 4.8, "at 22° from [011]": 12, "at 18° from the normal to the ac plane": 21}, "hole_density_of_states_mass_mₑ": 6.6, "effective_density_of_valence_states_at_300_K_per_cm3": 4.2e+20, "valence_top_at": "Γ", "distance_to_the_next_valence_band_eV": 0.01}, "structure": {"cell": {"a": 7.187, "b": 7.716, "c": 9.562, "alpha": 98.09, "beta": 90.55, "gamma": 109.2}, "sites": [["Al", "2i", 0.211, 0.1127, 0.3603], ["H", "2i", 0.005, -0.0153, 0.1212], ["H", "2i", 0.0307, 0.6956, 0.0561], ["H", "2i", 0.0725, 0.2273, 0.1567], ["H", "2i", 0.1222, 0.9113, 0.7551], ["H", "2i", 0.319, 0.8094, 0.9136], ["H", "2i", 0.3937, 0.5679, 0.3574], ["H", "2i", 0.3196, 0.3255, 0.7884], ["H", "2i", 0.3554, 0.2016, 1.009], ["H", "2i", 0.4334, 0.8289, 0.5509], ["H", "2i", 0.4326, 0.6926, 0.6844], ["H", "2i", 0.4743, 0.9326, 0.7288], ["C", "2i", 0.0202, 0.257, 0.5782], ["C", "2i", 0.0239, 0.1012, 0.2059], ["C", "2i", 0.1742, 0.6943, 0.0906], ["C", "2i", 0.1958, 0.6279, 0.2159], ["C", "2i", 0.3362, 0.757, 0.0105], ["C", "2i", 0.3781, 0.6204, 0.2602], ["C", "2i", 0.4943, 0.1721, 0.3481], ["C", "2i", 0.461, 0.3182, 0.8216], ["C", "2i", 0.5185, 0.7504, 0.0542], ["O", "2i", 0.1214, 0.8931, 0.4297], ["O", "2i", 0.1733, 0.2787, 0.5087], ["S", "2i", 0.0159, 0.4586, 0.6874]], "relaxed_in": "r²SCAN+rVV10", "starting_structure": "a measured one from the Crystallography Open Database"}, "ground_state": {"method": "r²SCAN+rVV10", "program": "dft", "energy_above_hull_meV_per_atom": 262, "magnetic_order": "none"}, "notes_on_the_results": {"notes": ["The remaining notes are on the crystal's structure and ground state.", "Its volume ends 7% smaller than in the measured structure from which it began. The calculation leaves out thermal and zero-point expansion."], "on_the_method": {"known_error": "We have no test on crystals of molecules or on bands as narrow as its electrons' and holes', whose masses depend strongly on the functional, and whose real carriers often hop as small polarons."}}, "run_times": {"this_property": ["r²SCAN+rVV10 single point with band energies, 4 runs (48 atoms, 24 k-points): from 18 s (bands at 61 k-points) to 32 s (bands at 320 k-points) on 16 vCPUs (AMD EPYC), summing to 1.7 min.", "BoltzTraP2, band interpolation and Boltzmann transport (48 atoms, 7 bands, 327 irreducible k-points): 3 s on 4 vCPUs (AMD EPYC).", "Together these used 27 vCPU-minutes."]}}